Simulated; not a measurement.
{"formula": "AlSb", "space_group": "F-43m", "property": "the gap and the moments in a hybrid functional", "method": {"name": "a hybrid functional, starting from the crystal as relaxed in r²SCAN+rVV10", "program": "dft", "settings": {"hybrid": "B3LYP"}, "run_in": "B3LYP", "as_run": ["The DFT code calculated the crystal as relaxed in r²SCAN+rVV10, with no atom moved, in B3LYP, which has 20% exact exchange at every range, with parameters fitted to molecules."], "in_general": "Bands and any moments are made self-consistent in the hybrid from the ground state's magnetic order, with atoms held and without spin–orbit coupling. The less a crystal screens, the more exact exchange it needs. In our tests against 125 nonmagnetic solids' measured gaps, HSE06 was mostly nearer where PBE0 gave under 5 eV, which averaged 0.5 too wide. PBE0 was nearer above. Beyond 6.5 eV both fell short. The DFT code gives the levels and the moments, and our own scripts find the band edges among them."}, "notes": ["The DFT code calculated the crystal as relaxed in r²SCAN+rVV10, with no atom moved, in B3LYP, which has 20% exact exchange at every range, with parameters fitted to molecules."], "values": {"band_gap_by_B3LYP_in_eV": 2.36}, "structure": {"cell": {"a": 6.159}, "sites": [["Al", "4a", 0, 0, 0], ["Sb", "4c", 0.25, 0.25, 0.25]], "relaxed_in": "r²SCAN+rVV10", "starting_structure": "a measured one from the Crystallography Open Database"}, "notes_on_the_results": {"notes": ["Band gap (B3LYP): 2.36 eV, indirect, from Γ to a point near k = (0.89, 0, 0). The least direct gap is 2.58 eV, at Γ. r²SCAN+rVV10's own gap is 1.44 eV, and its least direct gap is 2.09 eV. Here k is in the reciprocal axes of the conventional cell."]}, "run_times": {"this_calculation": ["B3LYP single point with band energies (2 atoms, 6×6×6 k-mesh, bands at 3 k-points): 7 s on 16 vCPUs (Intel Xeon)."]}}